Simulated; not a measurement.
{"formula": "Na2Te", "space_group": "Fm-3m", "property": "relaxed structure and ground state", "method": {"name": "rev-vdW-DF2", "program": "VASP 6.6.1", "in_general": "The crystal is relaxed with density functional theory in VASP, a plane-wave PAW code, using rev-vdW-DF2, a nonlocal van der Waals functional, with spin. DFT starts from a learned potential's guess (PET-MAD or PET-OMat) where that lies near the starting structure, and from the starting structure too where the guess goes far. A few collinear magnetic orders are tried wherever a moment survives, and the relaxation keeps the starting symmetry unless such an order lowers it. All this is at 0 K, for perfectly ordered crystals, without zero-point energy, spin–orbit coupling or a Hubbard U. VASP gives the energies, forces and stresses, and our own optimiser moves the atoms and the cell, with the stress corrected for the finite cutoff.", "caveats": ["Spin–orbit coupling, which is left out, may narrow this gap. In our tests on 257 tellurides, pooled over methods from PBE and r²SCAN to hybrids and G₀W₀, it took 0.2 eV off the gap in the median, and up to 0.6."]}, "structure": {"cell": {"a": 7.282}, "sites": [["Na", "8c", 0.25, 0.25, 0.25], ["Te", "4a", 0, 0, 0]], "relaxed_in": "rev-vdW-DF2", "starting_structure": "a measured one from the Crystallography Open Database", "before_relaxation": {"space_group": "Fm-3m", "cell": {"a": 7.331}, "sites": [["Na", "8c", 0.25, 0.25, 0.25], ["Te", "4a", 0, 0, 0]]}}, "values": {"volume_Å3_per_atom": 32.18, "density_g_per_cm3": 2.99, "formation_energy_eV_per_atom": -0.939, "band_gap_eV": 2.0, "least_direct_gap_eV": 2.0, "magnetic_order": "none"}, "measured": ["Measured at an unlisted temperature: a = 7.331 Å (Klemm et al., Zeitschrift für anorganische und allgemeine Chemie 241, 281, 1939; COD 1538741). Cells that old were often given in kX units, and so may be 0.2% too short. The relaxed volume is 2.0% smaller."], "notes_on_the_results": {"notes": ["Relaxed Na₂Te: space group Fm-3m, 3 atoms in the primitive cell, 32.18 Å³ per atom, 2.99 g/cm³", "Neighbours: Na has 4 Te at 3.15 Å [NaTe₄ tetrahedron]. Te has 8 Na at 3.15 Å [TeNa₈ cube]. The shortest Na–Na distance is 3.64 Å.", "Formation energy: −0.939 eV per atom, from bcc Na (space group Im-3m) and trigonal Te (space group P3_121).", "Magnetism: no moments survive from a start with parallel spins.", "Band gap (rev-vdW-DF2): 2.00 eV, direct, at Γ. Spin–orbit coupling, which is left out, may narrow this gap. In our tests on 257 tellurides, pooled over methods from PBE and r²SCAN to hybrids and G₀W₀, it took 0.2 eV off the gap in the median, and up to 0.6."]}, "run_times": {"this_calculation": ["The learned potential PET-MAD, first guess at the structure, which DFT may not use (3 atoms): 10 s on 4 vCPUs (AMD EPYC).", "VASP, rev-vdW-DF2 single point, 2 runs (3 atoms): 13 s (4×4×4 k-mesh, spin-polarised, light settings) and 16 s (6×6×6 k-mesh) on 16 vCPUs (AMD EPYC).", "The learned potential PET-OMat, finite-difference Hessian to precondition DFT's relaxation (3 atoms): 11 s on 4 vCPUs (AMD EPYC).", "VASP, rev-vdW-DF2 relaxation (3 atoms, 4×4×4 k-mesh, 3 steps): 31 s on 16 vCPUs (Intel Xeon).", "VASP, rev-vdW-DF2 single point with band energies (3 atoms, 5×5×5 k-mesh, bands at 31 k-points): 20 s on 16 vCPUs (AMD EPYC).", "Together these used 23 vCPU-minutes."]}}